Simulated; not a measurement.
{"formula": "Zr6PdTe2", "space_group": "P-62m", "property": "relaxed structure and formation energy", "method": {"name": "r²SCAN", "program": "dft", "known_error": "On compounds other than oxides and halides in our tests, it missed measured formation enthalpies by 0.06 eV per atom and volumes by 1.6% on average. Its competing phases and elements may have used one too. Put on one zero, their energies agreed within 0.13 meV per atom in nine of ten, but about one magnetic run in fifty ended in another state."}, "notes": ["A learned potential took the relaxation's first steps, and DFT finished it. No distortion of lower symmetry was looked for, except any that an order of spins or orbitals brings, so the crystal may be unstable against one.", "The values with spin–orbit coupling rest on a further run, with no atom moved. All the others leave it out.", "The hull is built from a list of measured and predicted phases of these elements, in the same method. Most of those were relaxed by a learned potential and then loosely by DFT, which in a few left the potential's cell as it was.", "In our tests the cohesive energies of 22 transition metals missed by 0.4 eV per atom on average, and a compound carries its elements' errors in proportion.", "The states at the Fermi level are averaged over about 0.1 eV.", "A label such as Zr1 counts that element's sites, in the structure's order.", "Our list of phases has no other structure of this formula, so none was compared."], "values": {"formation_energy_eV_per_atom": -0.678, "energy_above_hull_meV_per_atom": 0, "cohesive_energy_eV_per_atom": 5.43, "band_gap_eV": 0.0, "states_at_fermi_level_per_eV_per_atom": 0.5, "unenhanced_sommerfeld_coefficient_mJ_per_K2_per_mol_of_atoms": 1.17, "density_g_per_cm3": 7.66, "volume_Å3_per_atom": 21.9, "magnetic_order": "none", "formation_energy_with_spin_orbit_eV_per_atom": -0.673, "band_gap_with_spin_orbit_eV": 0.0, "states_at_fermi_level_with_spin_orbit_per_eV_per_atom": 0.5, "dimensions_of_bonding": 3, "is_polar": false, "nearest_neighbours_Å": {"Zr–Pd": 2.7, "Zr–Te": 2.98}, "neighbours": {"Zr1": "4 Te at 3.01 Å, 1 Pd at 3.20 Å and 8 Zr (2 at 3.25, 4 at 3.36 and 2 at 3.76 Å)", "Zr2": "2 Pd at 2.70 Å (89° apart), 2 Te at 2.98 Å and 10 Zr at 3.25 to 3.76 Å", "Pd": "9 Zr (6 at 2.70 and 3 at 3.20 Å)", "Te": "9 Zr (3 at 2.98 and 6 at 3.01 Å)"}, "shortest_distances_of_other_pairs_Å": {"Pd–Pd": 3.76}, "lowest_mixture_of_other_formulas": [{"formula": "Zr3Te", "space_group": "I-4", "share_of_atoms": 0.381, "formation_energy_eV_per_atom": -0.577, "structure_is_from": "the Materials Project"}, {"formula": "Zr2Pd", "space_group": "I4/mmm", "share_of_atoms": 0.333, "formation_energy_eV_per_atom": -0.49, "structure_is_from": "the Materials Project"}, {"formula": "Zr5Te4", "space_group": "I4/m", "share_of_atoms": 0.286, "formation_energy_eV_per_atom": -0.961, "structure_is_from": "the Materials Project"}], "energy_above_that_mixture_meV_per_atom": -20}, "structure": {"cell": {"a": 7.775, "c": 3.764}, "sites": [["Zr", "3f", 0.4112, 0, 0], ["Zr", "3g", 0.7518, 0, 0.5], ["Pd", "1a", 0, 0, 0], ["Te", "2d", "1/3", "2/3", 0.5]], "relaxed_in": "r²SCAN", "before_relaxation": {"source": "a calculated one from the Alexandria database", "space_group": "P-62m", "cell": {"a": 7.795, "c": 3.772}, "sites": [["Zr", "3f", 0.4096, 0, 0], ["Zr", "3g", 0.7505, 0, 0.5], ["Pd", "1a", 0, 0, 0], ["Te", "2d", "1/3", "2/3", 0.5]]}}, "notes_on_the_results": {"notes": ["The formation energy is relative to ω-Zr (lower in r²SCAN than its usual form), fcc Pd (ferromagnetic in r²SCAN, unlike the real metal; the moments lower it by about 10 meV per atom) and trigonal Te.", "The relaxed crystal is itself among the listed phases, one built by analogy with a form of Zr₆PtTe₂.", "No lower state came from starting with parallel spins."]}, "run_times": {"relaxation_and_ground_state": ["The learned potential PET-MAD, first guess at the structure, which DFT may not use (9 atoms): 13 s on 4 vCPUs (AMD EPYC).", "r²SCAN single point, 5 runs (9 atoms): from 14 s (250 k-points, light settings) to 29 s (637 k-points) on 4 vCPUs (AMD EPYC), summing to 1.9 min.", "r²SCAN relaxation (9 atoms, 250 k-points, 6 steps): 43 s on 4 vCPUs (AMD EPYC).", "r²SCAN single point with band energies (9 atoms, 275 k-points, bands at 132 k-points): 24 s on 16 vCPUs (AMD EPYC).", "r²SCAN single point with density of states (9 atoms, 128 k-points, 1,024-point k-mesh for the density of states): 25 s on 4 vCPUs (AMD EPYC).", "r²SCAN+SOC single point with density of states (9 atoms, 128 k-points, 1,024-point k-mesh for the density of states): 33 s on 16 vCPUs (AMD EPYC).", "Together these used 28 vCPU-minutes."]}}